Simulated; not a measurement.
{"reaction": "[HfCl(OH)(H₂O)₆]²⁺ + Cl⁻ + H⁺ ⇌ [HfCl₂(H₂O)₅]²⁺ + 2 H₂O", "what": "Exchange of hydroxide, oxide or water for Cl⁻, and a proton, to give Hf(IV) with 2 × chloride, at a net charge of +2", "ligand": {"name": "chloride", "as_a_neutral_molecule": "HCl", "SMILES_without_its_movable_protons,_and_with_its_donors_numbered": "[Cl-:1]"}, "about": "An equilibrium in water at 25 °C and infinite dilution, of the sort that decides what wet etches, cleans and polishes dissolve and keep in solution. A complex here has one central atom, and is given in its lowest form found, with whatever number of bound waters that has. Ions and ligands are crossed to fill series, so many of these species would really precipitate, polymerise or react further, or form too slowly to be seen, and none of that is considered.", "series": ["Exchange of hydroxide, oxide or water for Cl⁻, and a proton, to give M(IV) with 2 × chloride, at a net charge of +2", "Exchange of hydroxide, oxide or water for L, with a charge of −1, and a proton, to give Hf(IV) with 2 × L, at a net charge of +2", "Exchange of hydroxide, oxide or water for Cl⁻, and a proton, to give Hf(IV) with n × chloride, at a net charge of +2", "Exchange of hydroxide, oxide or water for Cl⁻, and a proton, to give Hf(IV) with 2 × chloride, at a net charge of q"], "method": {"solvent": "There are two models of the water, both inside a continuum. The fuller one gives each solute 12 explicit outer waters, beyond any that are bound to its centre. The other has no outer waters. The continuum has no hydrogen bonds, and hydrates small or highly charged ions too weakly, so without outer waters a reaction that neutralises charge is often too favourable by many powers of ten.", "structures": "The learned potential OrbMol-v2, with a cheap continuum and corrections from DFT, searched the number of bound waters, the donors, the protons' places, the shape and the conformation. The lowest forms were then relaxed in B3LYP-D4 by PySCF, in C-PCM water with SMD's radii, with def2-SVP on H to F, def2-TZVP on heavier atoms (less the main groups' f functions), and diffuse functions on N, chalcogens and halogens. They were ranked by their free energy in ωB97M-V, the main method, less 8 kJ/mol for each bound water, which is our estimate of its gain from outer waters. The lowest was given outer waters, as were any close second and any likely form with one or two more bound waters, which may last only among outer ones. The lowest of those was then taken, by that method and the potential's vibrations, or by DFT's own where those were in doubt. It's used in every method. The model with no outer waters uses the form from which that cluster was begun, which needn't be its own lowest. Except under its clusters, a species is described below as it is with no outer waters.", "outer_waters": "The learned potential searched about 250 arrangements of the outer waters on that form, and B3LYP-D4 relaxed the whole of the likeliest cluster in which the solute keeps its protons and ligands. Its vibrations are from one-sided differences of DFT's forces, less the potential's estimate of their anharmonic error. A solute X has the chemical potential of X(H₂O)₁₂, less that of (H₂O)₁₂ at a twelfth of the liquid's concentration. One minimum so stands for the liquid's many arrangements. Bound waters may come off as it relaxes, which leaves more than 12 outer ones, and those further ones are subtracted at water's own chemical potential. The solute's conformation isn't searched again among the waters, so it may keep an inner hydrogen bond that they would really open. A free ligand, or an ion with only water's ligands, usually has the mean of two or three independent searches. Any CCSD(T) value with outer waters is ωB97M-V's, plus what CCSD(T) changes in the reaction without them, in which each proton is for this counted as H₃O⁺ less H₂O. There is none if a species has another form among the waters.", "free_energies": "All methods share the terms for nuclear motion: a rigid rotor with B3LYP-D4's unscaled harmonic vibrations, from differences of its forces, with Grimme's free-rotor entropy for modes under about 100 cm⁻¹. Small imaginary wavenumbers, which waters' nearly free turns often give, count as real. The terms include the spin's multiplicity and the symmetry number, which for a complex and its clusters is that of its donors on the nearest ideal polyhedron, halved if it's chiral and its ligand isn't. A linear complex has the whole molecule's, if that is larger. Other forms, conformers and orbital degeneracy aren't counted. Solutes are at 1 mol/L, and water is the pure liquid.", "stand_ins": "So it searched again, with a closed-shell element standing in for the centre, for the outer waters of [HfCl(OH)(H₂O)₆]²⁺, and for the outer waters of [HfCl₂(H₂O)₅]²⁺. DFT relaxed both results with the real element, and the second was taken if it was clearly lower or a new form.", "energies": "Final energies are single points by PySCF, in the def2-TZVPD basis with density fitting, in SMD's continuum of water at 25 °C, with SMD18's radii for Br and I and at least 2 Å for each metal. Elements past Kr have def2's scalar-relativistic core potentials, and there is no other relativity, no spin–orbit coupling and no counterpoise correction. The second continuum is C-PCM, with 1.2 times the van der Waals radii (1.32 Å for H, and at least 2.4 Å for metals) and no surface tensions. The values in a vacuum are on the same structures. There most ions with two or more negative charges don't bind their last electrons, which only the basis holds in. CCSD(T) is a composite estimate of its basis limit in a vacuum, with ωB97M-V's solvation energy added: Hartree–Fock in quadruple zeta, MP2's correlation extrapolated from triple and quadruple zeta (both by PySCF), and Psi4's DLPNO-CCSD(T) less its local MP2 in triple zeta, with its normal cut-offs, but for a tight one on pairs and looser ones on triples. The bases are jun-cc-pV(n+d)Z for H, B to F and Al to Cl, cc-pwCVnZ for the d block, and aug-cc-pwCVnZ less its highest diffuse shell for the heavier p block, with core potentials from Cu on. The d block's outer cores and the heavier p block's d shells are correlated, and other cores are frozen. On 14 small reactions of ours, the local approximation was 0.014 eV (0.6% of their mean size) from canonical CCSD(T) on average, and at most 0.04 eV (3%), and bound every complex a little too weakly.", "water": "With outer waters, a water molecule's chemical potential is the step from (H₂O)₁₂ to (H₂O)₁₃, by the means of about 16 searches of each. Without them, it's that of one molecule in the continuum, at 55.34 mol/L.", "protons": "With outer waters, the proton's chemical potential is calculated, as the step from (H₂O)₁₂ to H⁺(H₂O)₁₂. Without them it isn't calculated: its hydration free energy is −1112.5 kJ/mol, which Tissandier and colleagues derived from measurements (as given by Kelly, Cramer and Truhlar, J. Phys. Chem. B 111, 408).", "properties": "Charges, spins and Wiberg's bond orders are of ωB97M-V's orbitals in SMD, in intrinsic atomic orbitals that are built on the free atoms' Hartree–Fock orbitals. The frontier levels are that calculation's too, where the lowest empty one is often a diffuse state, and the dipole is about the centre of mass.", "tests": "Of 464 species that were searched again with twice the starts, 13 came out over 14 kJ/mol lower with outer waters, which is 2.5 powers of ten in a constant, and 13 as much higher. The largest fall was 25 kJ/mol. Of 925 searches of outer waters on ions that had several, 1 ended over 25 kJ/mol above their middle one, or the lower of two. Such a stray is left out, but wouldn't be noticed in a complex with a ligand, which nearly always has only one. In 189 reactions with no outer waters, ωB97M-V/def2-QZVPPD was 2.9 kJ/mol from the main method on average (4.2% of their free energies' mean size). In 189 reactions with no outer waters, ωB97M-V by Psi4 was 0.9 kJ/mol from the main method on average (1.3% of their free energies' mean size).", "runs": "The runs below include those on rival forms, whose warnings needn't apply to the forms that are used."}, "results": [{"model": "with 12 outer waters", "equation": "[HfCl(OH)(H₂O)₆]²⁺ + Cl⁻ + H⁺ ⇌ [HfCl₂(H₂O)₅]²⁺ + 2 H₂O", "known_error": "We found too few measured constants of this sort to check it. As a rough guide, this is the check of our binding constants. Against 553 binding constants that were measured, or follow from measured constants, ωB97M-V's values with 12 outer waters were 2.5 powers of ten off on average (50% of their mean size), with a mean error of +1.8.", "scatter": "Independent searches of one solute's outer waters scatter by about 6 kJ/mol, which here is a standard deviation of about 1.5 in the value.", "log₁₀ K of exchange": {"ωB97M-V": -1.1, "PBE0-D3(BJ)": 1.0, "r²SCAN-D4": -1.7, "CCSD(T)": 1.3}, "agreement": "The 4 methods differ in sign, and span 3.0, or 273% of ωB97M-V's value. They share the structures and the model of the water, whose errors aren't in that spread."}, {"model": "with no outer waters", "equation": "[HfCl(OH)(H₂O)₆]²⁺ + Cl⁻ + H⁺ ⇌ [HfCl₂(H₂O)₅]²⁺ + 2 H₂O", "known_error": "We found too few measured constants of this sort to check it. As a rough guide, this is the check of our binding constants. Against 553 binding constants that were measured, or follow from measured constants, ωB97M-V's values with no outer waters were 9.3 powers of ten off on average (185% of their mean size), with a mean error of +9.3.", "log₁₀ K of exchange": {"ωB97M-V": -0.1, "PBE0-D3(BJ)": 4.4, "r²SCAN-D4": 1.7, "LC-ωPBE-D3(BJ)": 4.6, "CCSD(T)": 4.0}, "agreement": "The 5 methods differ in sign, and span 4.7. They share the structures and the model of the water, whose errors aren't in that spread.", "in_another_continuum": {"ωB97M-V in C-PCM": -7.2}}], "free_energy's_parts_kJ_per_mol": {"ωB97M-V energy in a vacuum": -1281.7, "ωB97M-V SMD solvation": 158.2, "the protons' cited hydration": 1112.5, "B3LYP-D4 nuclear motion, with spin and symmetry": 11.7, "total with no outer waters": 0.8, "ωB97M-V change to the model with outer waters": 5.6, "total with 12 outer waters": 6.4}, "second_search": {"about": "The species were searched again, with twice the starts and other random numbers, and their outer waters once more. The record's other values are the first search's.", "equation": "[HfCl(OH)(H₂O)₆]²⁺ + Cl⁻ + H⁺ ⇌ [HfCl₂(H₂O)₅]²⁺ + 2 H₂O", "ωB97M-V's log₁₀ K of exchange": {"with 12 outer waters": -5.3, "with no outer waters": 1.2}, "ωB97M-V_free_energy_above_the_first_search's_form_with_no_outer_waters_kJ_per_mol": {"[HfCl(OH)(H₂O)₆]²⁺": 5.9, "Cl⁻": 0.0, "[HfCl₂(H₂O)₅]²⁺": -1.7}}, "species": [{"species": "[HfCl(OH)(H₂O)₆]²⁺", "spin": "singlet", "coordination_number": 8, "shape": "dodecahedral", "bonds_to_the_centre": [{"donor": "Cl", "B3LYP-D4_lengths_Å": [2.512], "ωB97M-V_bond_orders": [0.73]}, {"donor": "OH", "B3LYP-D4_lengths_Å": [1.985], "ωB97M-V_bond_orders": [0.91]}, {"donor": "H₂O", "B3LYP-D4_lengths_Å": [2.267, 2.278, 2.29, 2.305, 2.318, 2.365], "ωB97M-V_bond_orders": [0.37, 0.36, 0.36, 0.34, 0.35, 0.31]}], "ωB97M-V_charges_e": {"Hf": 1.66, "Cl": -0.51, "H₂O, on average": 0.21, "OH": -0.42}, "most_positive_proton": {"on": "O", "ωB97M-V_charge_e": 0.448, "B3LYP-D4_bond_length_Å": 0.972}, "ωB97M-V_levels_eV": {"highest filled": -10.715, "lowest empty": 0.337}, "ωB97M-V_dipole_D": 15.74, "ωB97M-V_SMD_solvation_energy_kJ_per_mol": -984.1, "CCSD_T1_diagnostic": 0.0127, "B3LYP-D4_zero_point_energy_kJ_per_mol": 429.1, "symmetry_number": 0.5, "searched": {"relaxations by the learned potential": 264, "constitutions ranked by DFT": 11, "forms that DFT began to relax": 7}, "other_forms": [{"form": "[HfCl(OH)(H₂O)₅]²⁺", "spin": "singlet", "shape": "pentagonal bipyramidal", "donors": {"Cl": 1, "H₂O": 5, "OH": 1}, "free_energy_above_it_with_no_outer_waters_kJ_per_mol": {"ωB97M-V": -3.5, "PBE0-D3(BJ)": -9.9, "r²SCAN-D4": -2.0, "LC-ωPBE-D3(BJ)": -10.4}}, {"form": "[HfCl(OH)(H₂O)₄]²⁺", "spin": "singlet", "shape": "octahedral", "donors": {"Cl": 1, "H₂O": 4, "OH": 1}, "free_energy_above_it_with_no_outer_waters_kJ_per_mol": {"ωB97M-V": 8.5, "PBE0-D3(BJ)": -3.0, "r²SCAN-D4": 10.8, "LC-ωPBE-D3(BJ)": -3.8}}], "forms_compared_with_outer_waters": {"about": "Each is from its own search, and as DFT left it. Their free energies are by ωB97M-V and the learned potential's vibrations, and are unsure by about 10 kJ/mol. ", "forms": [{"form": "[HfCl(OH)(H₂O)₆]²⁺", "spin": "singlet", "shape": "dodecahedral", "donors": {"Cl": 1, "H₂O": 6, "OH": 1}, "free_energy_kJ_per_mol": 0}, {"form": "[HfCl(OH)(H₂O)₅]²⁺", "spin": "singlet", "shape": "pentagonal bipyramidal", "donors": {"Cl": 1, "H₂O": 5, "OH": 1}, "free_energy_kJ_per_mol": 2}]}, "its_clusters_with_outer_waters": [{"hydrogen_bonds_given_to_the_outer_waters": 12, "hydrogen_bonds_taken_from_them": 3, "ωB97M-V_charge_on_them_e": 0.68, "B3LYP-D4_bonds_to_the_centre_Å": {"Cl": [2.566], "OH": [2.058], "H₂O": [2.206, 2.25, 2.267, 2.293, 2.324, 2.353]}, "ωB97M-V_chemical_potential_less_that_with_no_outer_waters_kJ_per_mol": -44.8}]}, {"species": "Cl⁻", "spin": "singlet", "ωB97M-V_most_negative_donor's_charge_e": -1.0, "ωB97M-V_levels_eV": {"highest filled": -8.9, "lowest empty": 2.17}, "ωB97M-V_dipole_D": 0.0, "ωB97M-V_SMD_solvation_energy_kJ_per_mol": -269.7, "CCSD_T1_diagnostic": 0.0066, "B3LYP-D4_zero_point_energy_kJ_per_mol": 0.0, "symmetry_number": 1, "its_clusters_with_outer_waters": [{"hydrogen_bonds_given_to_the_outer_waters": 0, "hydrogen_bonds_taken_from_them": 4, "ωB97M-V_charge_on_them_e": -0.25, "ωB97M-V_chemical_potential_less_that_with_no_outer_waters_kJ_per_mol": -32.2}, {"hydrogen_bonds_given_to_the_outer_waters": 0, "hydrogen_bonds_taken_from_them": 4, "ωB97M-V_charge_on_them_e": -0.27, "ωB97M-V_chemical_potential_less_that_with_no_outer_waters_kJ_per_mol": -30.5}, {"hydrogen_bonds_given_to_the_outer_waters": 0, "hydrogen_bonds_taken_from_them": 4, "ωB97M-V_charge_on_them_e": -0.26, "ωB97M-V_chemical_potential_less_that_with_no_outer_waters_kJ_per_mol": -31.9}]}, {"species": "[HfCl₂(H₂O)₅]²⁺", "spin": "singlet", "coordination_number": 7, "shape": "distorted pentagonal bipyramidal", "opposite_each_other": ["Cl and H₂O"], "bonds_to_the_centre": [{"donor": "Cl", "B3LYP-D4_lengths_Å": [2.417, 2.476], "ωB97M-V_bond_orders": [0.91, 0.81]}, {"donor": "H₂O", "B3LYP-D4_lengths_Å": [2.2, 2.208, 2.211, 2.245, 2.272], "ωB97M-V_bond_orders": [0.45, 0.45, 0.4, 0.4, 0.36]}], "ωB97M-V_charges_e": {"Hf": 1.6, "Cl, on average": -0.43, "H₂O, on average": 0.25}, "most_positive_proton": {"on": "O", "ωB97M-V_charge_e": 0.459, "B3LYP-D4_bond_length_Å": 0.973}, "ωB97M-V_levels_eV": {"highest filled": -10.806, "lowest empty": 0.281}, "ωB97M-V_dipole_D": 20.29, "ωB97M-V_SMD_solvation_energy_kJ_per_mol": -1034.1, "CCSD_T1_diagnostic": 0.0132, "B3LYP-D4_zero_point_energy_kJ_per_mol": 332.0, "symmetry_number": 1, "searched": {"relaxations by the learned potential": 264, "constitutions ranked by DFT": 14, "forms that DFT began to relax": 6}, "other_forms": [{"form": "[HfCl₂(H₂O)₆]²⁺", "spin": "singlet", "shape": "dodecahedral", "donors": {"Cl": 2, "H₂O": 6}, "free_energy_above_it_with_no_outer_waters_kJ_per_mol": {"ωB97M-V": -2.9, "PBE0-D3(BJ)": 4.3, "r²SCAN-D4": -1.4, "LC-ωPBE-D3(BJ)": 2.8}}], "B3LYP-D4_harmonic_wavenumbers_cm⁻¹": "34 70 98 116 129 133 163 167 173 187 188 210 225 235 239 267 283 300 306 311 327 342 348 371 375 398 426 429 596 606 630 648 722 1544 1568 1570 1585 1630 3707 3714 3719 3720 3723 3790 3793 3794 3796 3810", "B3LYP-D4_atoms_Å": "Hf 0.000 0.000 0.000; Cl 2.370 0.381 -0.606; Cl 0.255 1.332 2.001; O -1.405 -1.243 1.281; O 1.043 -1.772 0.781; O -2.045 0.898 -0.219; O -0.642 -1.485 -1.507; O -0.070 1.341 -1.753; H -2.191 1.850 -0.364; H 1.935 -2.075 0.543; H 0.717 1.555 -2.282; H -2.045 -1.826 0.835; H -1.287 -1.263 -2.200; H 0.572 -2.491 1.237; H -1.847 -0.890 2.073; H -0.859 1.500 -2.301; H -0.743 -2.430 -1.296; H -2.779 0.581 0.335", "forms_compared_with_outer_waters": {"about": "Each is from its own search, and as DFT left it. Their free energies are by ωB97M-V and the learned potential's vibrations, and are unsure by about 10 kJ/mol. ", "forms": [{"form": "[HfCl₂(H₂O)₅]²⁺", "spin": "singlet", "shape": "pentagonal bipyramidal", "donors": {"Cl": 2, "H₂O": 5}, "free_energy_kJ_per_mol": 0}, {"form": "[HfCl₂(H₂O)₆]²⁺", "spin": "singlet", "shape": "dodecahedral", "donors": {"Cl": 2, "H₂O": 6}, "free_energy_kJ_per_mol": 7}]}, "its_clusters_with_outer_waters": [{"hydrogen_bonds_given_to_the_outer_waters": 9, "hydrogen_bonds_taken_from_them": 1, "ωB97M-V_charge_on_them_e": 0.81, "B3LYP-D4_bonds_to_the_centre_Å": {"Cl": [2.491, 2.547], "H₂O": [2.16, 2.169, 2.176, 2.221, 2.253]}, "ωB97M-V_chemical_potential_less_that_with_no_outer_waters_kJ_per_mol": -81.8}], "the_first_cluster's_B3LYP-D4_atoms_Å": "Hf 0.000 0.000 0.000; Cl 2.490 -0.051 -0.535; Cl 0.657 1.364 1.977; O -1.409 -0.946 1.432; O 0.733 -2.069 0.510; O -1.814 1.200 -0.076; O -0.880 -1.192 -1.571; O 0.229 1.449 -1.598; H -1.888 2.170 -0.276; H 1.624 -2.265 0.175; H 1.071 1.691 -2.086; H -2.045 -1.648 1.108; H -1.607 -0.837 -2.173; H 0.138 -2.820 0.204; H -1.921 -0.406 2.096; H -0.535 1.805 -2.133; H -0.995 -2.174 -1.435; H -2.715 0.938 0.275; O -2.065 2.997 2.798; H -2.547 3.282 2.005; H -1.197 2.707 2.460; O -2.459 3.720 -0.654; H -1.960 4.501 -0.370; H -3.343 3.775 -0.217; O -1.859 2.405 -2.969; H -1.687 2.924 -3.769; H -2.203 3.034 -2.292; O -4.895 3.518 0.601; H -5.679 3.752 0.078; H -5.004 3.991 1.442; O -0.987 -3.667 -0.656; H -1.863 -3.616 -0.208; H -0.872 -4.566 -1.050; O -2.787 -0.171 -3.037; H -2.556 0.789 -3.086; H -2.862 -0.477 -3.954; O -3.190 -2.744 0.562; H -3.752 -2.230 -0.083; H -3.794 -3.110 1.225; O -0.533 -6.103 -1.781; H -0.500 -6.830 -1.139; H -1.198 -6.382 -2.431; O -2.931 0.430 3.158; H -3.031 0.140 4.077; H -2.651 1.380 3.183; O -4.591 -1.151 -1.091; H -4.604 -0.413 -0.441; H -4.009 -0.825 -1.811; O -4.282 0.810 0.805; H -4.597 1.742 0.788; H -4.077 0.604 1.742; O 2.349 2.254 -2.950; H 2.200 2.214 -3.908; H 3.113 1.675 -2.793"}], "run_times": ["a search by a learned potential (OrbMol-v2, with a cheap continuum), with single points by B3LYP-D4 in C-PCM water in PySCF, 3 runs (3 to 25 atoms): 18 to 300 s each on 8 vCPUs (AMD EPYC).", "relaxation of the likeliest forms by B3LYP-D4 in C-PCM water, in PySCF, 5 runs (16 to 25 atoms): 86 to 1,267 s each on 8 vCPUs (AMD EPYC, Intel Xeon).", "a search by a learned potential (OrbMol-v2, with a cheap continuum), with single points and forces by B3LYP-D4 in C-PCM water in PySCF, 2 runs (24 to 25 atoms): 323 to 330 s each on 8 vCPUs (AMD EPYC).", "relaxation of the likeliest forms by B3LYP-D4 in C-PCM water, in PySCF (3 atoms): 17 s on 4 vCPUs (AMD EPYC).", "vibrations by B3LYP-D4 in C-PCM water, in PySCF (3 atoms): 5 s on 4 vCPUs (AMD EPYC).", "def2-TZVPD single points in PySCF, in four functionals in SMD water, and in ωB97M-V also in C-PCM and a vacuum, 18 runs (1 to 22 atoms): 9 to 699 s each on 4 vCPUs (AMD EPYC, Intel Xeon).", "vibrations by B3LYP-D4 in C-PCM water, in PySCF, 10 runs (16 to 22 atoms): 213 to 710 s each on 16 vCPUs (AMD EPYC, Intel Xeon).", "a search of outer waters by a learned potential (OrbMol-v2, with a cheap continuum), 12 runs (37 to 58 atoms): 419 to 1,426 s each on 32 vCPUs (AMD EPYC, Intel Xeon).", "relaxation with outer waters by B3LYP-D4 in C-PCM water, in PySCF, 20 runs (37 to 58 atoms): 214 to 1,846 s each on 16 vCPUs (AMD EPYC, Intel Xeon).", "a search of outer waters by a learned potential (OrbMol-v2, with a cheap continuum), with a closed-shell stand-in for the centre, 8 runs (54 to 58 atoms): 792 to 1,870 s each on 32 vCPUs (AMD EPYC, Intel Xeon).", "def2-TZVPD single points in PySCF, in three functionals in SMD water, 4 runs (57 to 58 atoms): 647 to 849 s each on 32 vCPUs (AMD EPYC, Intel Xeon).", "def2-TZVPD single points in PySCF, in three functionals in SMD water, 4 runs (54 to 55 atoms): 983 to 1,467 s each on 16 vCPUs (AMD EPYC, Intel Xeon).", "vibrations with outer waters by B3LYP-D4 in C-PCM water, in PySCF, 14 runs (37 to 58 atoms): 642 to 2,929 s each on 32 vCPUs (AMD EPYC, Intel Xeon).", "single point by B3LYP-D4 in C-PCM water, in PySCF (1 atoms): 11 s on 4 vCPUs (AMD EPYC).", "def2-TZVPD single points in PySCF, in three functionals in SMD water, 4 runs (37 atoms): 501 to 639 s each on 8 vCPUs (AMD EPYC, Intel Xeon).", "a search by a learned potential (OrbMol-v2, with a cheap continuum), with single points by B3LYP-D4 in C-PCM water in PySCF, 2 runs (24 to 25 atoms): 254 to 337 s each on 16 vCPUs (AMD EPYC).", "a search by a learned potential (OrbMol-v2, with a cheap continuum), with single points and forces by B3LYP-D4 in C-PCM water in PySCF, 2 runs (24 to 25 atoms): 280 to 291 s each on 16 vCPUs (AMD EPYC)."]}